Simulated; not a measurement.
{"formula": "Ca2InN", "space_group": "Cmcm", "property": "core-level binding energy in X-ray photoemission", "of": {"line": "In 3d5/2"}, "method": {"name": "HSE06 without the valence electrons' spin–orbit coupling, with a core electron lifted to the Fermi level on one atom in a supercell of 48 atoms, and the valence electrons relaxed (ΔSCF)", "program": "dft", "known_error": "In our tests without moments, this calculation in HSE06 put 15 measured lines of elements past Ti too low by 0.4 to 2.8 eV, so only differences between one element's crystals should be set against measurements."}, "notes": ["The energies are the calculation's own, with no measured line to set their scale. In the supercell, the DFT code's search for a lower state of the electrons was off. Satellites, vibrations and surfaces are left out."], "values": {"binding_energy_from_the_fermi_level_eV": 440.93, "counted_from": "the Fermi level"}, "structure": {"cell": {"a": 3.484, "b": 20.298, "c": 4.972}, "sites": [["Ca", "4c", 0, 0.1217, 0.25], ["Ca", "4c", 0, 0.281, 0.25], ["In", "4c", 0, 0.4617, 0.25], ["N", "4c", 0, 0.6995, 0.25]], "relaxed_in": "r²SCAN", "starting_structure": "a measured one from the Crystallography Open Database"}, "ground_state": {"method": "r²SCAN", "program": "dft", "energy_above_hull_meV_per_atom": 0, "magnetic_order": "none"}, "notes_on_the_results": {"notes": ["The same calculation in plain r²SCAN gives 443.26 eV. Part of that difference is the core's own, and alike in all of the element's crystals."]}, "run_times": {"this_property": ["HSE06 single point (8 atoms, 216 k-points): 32 s on 16 vCPUs (AMD EPYC).", "HSE06 ΔSCF core-level binding energy from a ground state and a spin-polarised core-hole run (48 atoms, 36 k-points): 62 min on 32 vCPUs (AMD EPYC).", "r²SCAN single point (8 atoms, 216 k-points): 13 s on 4 vCPUs (AMD EPYC).", "r²SCAN ΔSCF core-level binding energy from a ground state and a spin-polarised core-hole run (48 atoms, 36 k-points): 3.3 min on 16 vCPUs (AMD EPYC).", "Together these used 34 vCPU-hours."]}}